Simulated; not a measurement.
{"formula": "Ni2NbAl", "space_group": "Fm-3m", "property": "surface energy and work function", "of": {"face": "(1 0 0)", "termination": "half a plane of Ni, with NbAl at 1.49 Å beneath it as cut"}, "method": {"name": "r²SCAN on a slab", "program": "dft", "known_error": "In our r²SCAN tests, work functions were 0.2 eV too low on average and up to 0.7 (37 faces of 16 crystals), and five elements' mean surface energies within 21% of measurement; compounds' are untested."}, "notes": ["The slab has no spin, so any moment that Ni would take up at the face is left out.", "The surface stress is rough: in our test on one face of a metal, it went from 0.8 to 1.9 N/m with the mesh and the thickness.", "The cut leaves half of one plane on each side, and a face that ends in a whole plane can have very different values.", "The cut breaks 22.6 Ni–Al (2.58 Å), 22.6 Ni–Nb (2.58 Å), 22.6 Ni–Ni (2.97 Å) and 11.3 Nb–Al (2.97 Å) bonds per nm², for the two new faces together.", "The slab is bare and stoichiometric. A learned potential (PET-OMat) chose its cut and starting positions, from which r²SCAN relaxed it. A reconstruction may have been missed, and no other thickness was tried.", "The remaining notes are on the crystal's structure and ground state.", "A real form can lie above another if it is made at high pressure or temperature. DFT can also misrank two forms, as r²SCAN puts rutile above anatase, and hcp Co above bcc."], "values": {"surface_energy_J_per_m2": 2.68, "work_function_eV": 4.53, "tensile_surface_stress_averaged_over_directions_N_per_m": 2.6, "outer_atoms_move_out_from_slab_middle_A": {"Ni": -0.25}}, "structure": {"cell": {"a": 5.948}, "sites": [["Ni", "8c", 0.25, 0.25, 0.25], ["Nb", "4a", 0, 0, 0], ["Al", "4b", 0.5, 0.5, 0.5]], "relaxed_in": "r²SCAN", "starting_structure": "a calculated one from the Materials Project", "slab": {"atoms": 40, "thickness_A": 14.9, "surface_cell": {"a": 4.21, "b": 8.41, "gamma": 90.0}}}, "ground_state": {"method": "r²SCAN", "program": "dft", "energy_above_hull_meV_per_atom": 19, "magnetic_order": "none"}, "notes_on_the_results": {"notes": ["Another cut of this face gives 2.6 J/m², as the mean of its two sides.", "The remaining notes are on the crystal's structure and ground state.", "The crystal lies 19 meV per atom above another structure of this formula, one from Alexandria in space group P6_3/mmc."]}, "run_times": {"this_property": ["The learned potential PET-OMat, first guess at the structure, which DFT may not use (4 atoms): 7 s on 4 vCPUs (Intel Xeon).", "The learned potential PET-OMat, screening and relaxations of candidate slabs, 3 runs (at most 112 atoms): from 33 s (1 face) to 81 s (7 faces) on 16 vCPUs (AMD EPYC), summing to 2.6 min.", "r²SCAN relaxation in a fixed cell, 5 runs (cell with vacuum): from 10 s (20 atoms, 81 k-points, 4 steps) to 47 s (40 atoms, 45 k-points, 5 steps) on 16 vCPUs (AMD EPYC), summing to 2.5 min.", "r²SCAN single point, 7 runs: from 13 s (20 atoms, 169 k-points, cell with vacuum) to 67 s (40 atoms, 91 k-points, cell with vacuum) on 16 vCPUs (AMD EPYC), summing to 4.1 min.", "r²SCAN single point, 3 runs (4 atoms): from 23 s (3,211 k-points) to 49 s (4,030 k-points) on 4 vCPUs (AMD EPYC), summing to 97 s.", "Together these used 2.6 vCPU-hours.", "These runs were for 5 cuts of its faces together."]}}